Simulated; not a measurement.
{"formula": "HfPdGe", "space_group": "P-62m", "property": "optical response and colour of a metal", "method": {"name": "r²SCAN", "program": "dft", "known_error": "In our tests on 21 metals, its reflectance near 633 nm missed the measured one by 4 percentage points in the median, but by 19 to 28 in copper, TiN and AuAl₂, and in an earlier test by 38 in VN."}, "notes": ["The spectrum is that of independent particles, without local fields or spin–orbit coupling. The free electrons' damping isn't calculated, but taken as 0.1 eV. The transitions between bands are smeared by 0.1 eV, and their lifetimes, which would smooth peaks and dips, are left out.", "A reflectance is a flat surface's at normal incidence, and the colour is that of its mirror reflection in daylight. They and ε are means over polarisations. The film is free-standing and has that mean ε, and the sunlight is AM1.5G. The sphere is far smaller than the wavelength, and a value for a range is a mean over photon energy. The dip is the lowest clear local minimum from 390 to 750 nm, and its place is only rough.", "The lowest plasmon is taken as the first energy at which ε₁ rises through zero with an ε₂ under 2, or under 5 if that zero is sharp. The strongest peak of energy loss can lie far higher. Over 8 eV ε₁ often grazes zero, so the plasmon can be many eV wide, and another zero could have counted. Its energy hasn't been tested against measurement."], "caution": "The crystal's structure or ground state is in some doubt; see the notes after the results.", "values": {"unscreened_plasma_energy_of_free_electrons_eV": 1.68, "least_unscreened_plasma_energy_over_polarisations_eV": 1.46, "polarisation_of_plasmon_and_onset": "along c", "lowest_plasmon_eV": 17.34, "interband_onset_eV": null, "reflectance_percent": {"450 nm": 47, "550 nm": 47, "633 nm": 45, "650 nm": 45}, "permittivity_at_633_nm": {"ε1": 8.8, "ε2": 16}, "dip_in_reflectance": {"wavelength_nm": 650, "reflectance_percent": 45}, "interband_ε2": {"0.5 eV": 36, "0.75 eV": 42, "1 eV": 31, "1.25 eV": 24, "1.5 eV": 22, "2 eV": 16, "3 eV": 17, "5 eV": 11}, "colour_CIELAB": {"L*": 74, "a*": -2, "b*": 0, "C*": 2}, "sunlight_absorbed_by_an_opaque_piece_percent": 49, "daylight_through_a_10_nm_film_percent": 25, "width_of_hyperbolic_range_eV": 0.0, "absorption_of_a_small_sphere_in_water_um2_per_um3": {"400 to 700 nm": 12, "700 to 1350 nm": 5.1}, "mean_interband_ε2_from_800_to_2500_nm": 32}, "structure": {"cell": {"a": 6.759, "c": 3.832}, "sites": [["Hf", "3f", 0.4116, 0, 0], ["Pd", "3g", 0.7404, 0, 0.5], ["Ge", "1a", 0, 0, 0], ["Ge", "2d", "1/3", "2/3", 0.5]], "relaxed_in": "r²SCAN", "starting_structure": "a calculated one from the Alexandria database"}, "ground_state": {"method": "r²SCAN", "program": "dft", "energy_above_hull_meV_per_atom": 37, "magnetic_order": "none"}, "notes_on_the_results": {"notes": ["The free electrons' plasma energy is 1.68 eV (1.5 across c and 2.1 along c). The plasmon is given for light polarised along c, where the crystal conducts best. That polarisation's ε₁ first rises through zero at 0.20 eV, but with an ε₂ of 95 that is too damped to count as a plasmon. The lowest zero that is sharp, or has little loss, is the plasmon at 17.34 eV.", "Up to 8 eV, the mean ε₂ of the transitions between bands has a local peak of 46 at 0.7 eV. For light polarised along c, the ε₂ of the transitions between bands is already over 1 at 0.3 eV, the lowest energy that is looked at, so no onset is given. A clear window, in which it stays under 1 just above the plasmon, is looked for only where the plasmon lies under 5 eV.", "At 633 nm, depending on the polarisation, it reflects 44% across c and 47% along c, a contrast of 3 points.", "The absorption of a small sphere of it in water has no strong, clear peak between 0.5 and 5 eV, but rises to 41 μm² per μm³ by 5 eV. The sphere's plasmon needs ε₁ near −3.5 and a small ε₂.", "From 6.18 eV to 6.97 eV, ε₁ is negative for one polarisation and positive for another, and that is the widest of several such stretches. But to count as hyperbolic it has to be larger in size than ε₂ in both, and no such range is 0.05 eV wide. Within that stretch it comes nearest at 6.80 eV, where ε is −0.87 + 7.3i across c and 0.75 + 8.0i along c.", "The remaining notes are on the crystal's structure and ground state.", "The crystal lies 37 meV per atom above another structure of this formula, one built by analogy with a form of HfPtGe, in space group Pnma.", "Another structure of this formula, one from the Materials Project in space group P2_1/m, lies 34 meV per atom below the crystal."]}, "run_times": {"this_property": ["r²SCAN single point with independent-particle optics (9 atoms, 539 k-points, 165 bands, k·p interpolation between the k-points): 2.0 min on 4 vCPUs (Intel Xeon)."]}}